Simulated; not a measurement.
{"formula": "Zr11Ir4Zn9", "space_group": "Cmmm", "property": "orbital make-up of the electronic states", "method": {"name": "r²SCAN, with Löwdin's projections of the states", "program": "our DFT code", "known_error": "In our tests on 61 crystals, our DFT code and VASP agreed within 0.05 eV on a centre and 1 point on a share nine times in ten, but another choice of orbitals often changes a share by 10 to 60% of itself, and typically moves a centre by 0.1 eV, or by 0.3 for an early metal's d and 0.7 for a metal's p."}, "notes": ["Our DFT code projects the states on free atoms' orbitals, made orthogonal by Löwdin's method, and our own script averages over energy, so counts and shares are approximate.", "A shell's centre is the mean energy of the middle 80% of its filled states, over all its element's atoms, and its marks are the means around their 10% and 90% points. Its count includes its share of the bonds, so a formally empty shell has one too.", "In our tests against measurement (in arXiv:1505.05245 and arXiv:2007.11150), r²SCAN put the d states of Zn and Cd 1.6 to 3.2 eV too high.", "Energies are from the Fermi level, and states are counted down to −12 eV, or −17 for Zr 4d and Zn 3d. A shell may have gaps between its marks, so its centre is a mean and needn't be a level. Weight in a distant band can pull a mark far out, and the centre too.", "Densities of states are of both spins, and are converged to about 5%, except beside narrow peaks and in dips. Those at the Fermi level are averaged over about 0.1 eV, so beside a steep edge they take in its tail.", "The rest of the states lies in shells that aren't named, such as most elements' outer s, or in no orbital, as between the atoms. Most metals' empty p shells aren't projected on, so their neighbours' counts and shares take in part of that weight.", "These states are calculated without spin–orbit coupling, which would split Ir 5d.", "The remaining notes are on the crystal's structure and ground state.", "r²SCAN can give a metal moments that are too large, or that the real one lacks, and can choose the wrong order."], "caution": "The crystal's structure or ground state is in some doubt; see the notes after the results.", "structure": {"cell": {"a": 13.289, "b": 20.148, "c": 3.321}, "sites": [["Zr", "2a", 0, 0, 0], ["Zr", "4g", 0.2961, 0, 0], ["Zr", "4i", 0, 0.1644, 0], ["Zr", "4i", 0, 0.3668, 0], ["Zr", "8p", 0.2329, 0.1723, 0], ["Ir", "8q", 0.156, 0.3979, 0.5], ["Zn", "2c", 0.5, 0, 0.5], ["Zn", "8q", 0.1043, 0.2636, 0.5], ["Zn", "8q", 0.1386, 0.0705, 0.5]], "relaxed_in": "r²SCAN", "starting_structure": "a calculated one from the Alexandria database"}, "values": {"filled_shells": {"Zr 4d": {"electrons_per_atom": 3.3, "centre_eV": -2.15, "lower_mark_eV": -5.1, "upper_mark_eV": -0.4}, "Ir 5d": {"electrons_per_atom": 8.0, "centre_eV": -3.4, "lower_mark_eV": -4.8, "upper_mark_eV": -1.8}, "Zn 3d": {"electrons_per_atom": 9.9, "centre_eV": -7.19, "lower_mark_eV": -7.4, "upper_mark_eV": -7.0}}, "states_at_the_fermi_level_per_eV_per_atom": 0.48, "mean_states_per_eV_per_atom_in_ranges_from_the_fermi_level": {"−1.5 to 0 eV": 0.69, "−0.3 to 0 eV": 0.57, "0 to 0.3 eV": 0.48, "0 to 1.5 eV": 0.58}, "shares_at_the_fermi_level_percent": {"Zr 4d": 64, "Ir 5d": 9, "Zn 3d": 1, "the rest": 26}, "states_at_the_fermi_level_per_eV_per_atom_of_its_element": {"Zr 4d": 0.67, "Ir 5d": 0.27, "Zn 3d": 0.01}}, "ground_state": {"method": "r²SCAN", "program": "our DFT code", "energy_above_hull_meV_per_atom": 50, "magnetic_order": "ferromagnetic", "kind_of_order_is_decided_in_this_method": false}, "notes_on_the_results": {"notes": ["Within 1.5 eV of the Fermi level the density of states, per eV and atom and averaged over about 0.1 eV, is highest (0.83) at −1.00 eV. Within 1.5 eV of the Fermi level it is lowest (0.48) at +0.10 eV.", "The remaining notes are on the crystal's structure and ground state.", "The magnetic order is undecided, since the lowest states are too close to rank with confidence."]}, "run_times": {"this_property": ["Our DFT code, r²SCAN single point with density of states (24 atoms, 176 k-points, 720-point k-mesh for the density of states, spin-polarised): 4.7 min on 16 vCPUs (Intel Xeon)."]}}